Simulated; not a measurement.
{"formula": "InCrBr6", "space_group": "C2", "property": "electric field gradients and quadrupole couplings", "method": {"name": "r²SCAN+U+rVV10 (U = 1 eV on Cr)", "program": "dft", "known_error": "In our tests on 74 crystals, none a known magnet or with a U, 83 quadrupole couplings lay typically 10% from the measured ones, but small ones can be far off, and in four salts with nearly degenerate d orbitals Fe's Mössbauer splittings were mostly 1.6 to 3 times too large."}, "notes": ["The gradients are for atoms at rest. Vzz is the tensor's principal value of largest size. A coupling is the size of eQVzz/h, for the isotope's tabulated quadrupole moment Q (Stone, IAEA, INDC(NDS)-0833, 2021). A site's number counts its element's sites in the structure's order.", "Spin–orbit coupling is left out, which can move the gradients at and beside In. In our tests it moved some heavy elements' by next to nothing, and Bi's in Bi₂Se₃ by over half.", "The gradients are those of the magnetic state, whose order, uneven filling of the orbitals or slight distortion can give a site a gradient or an asymmetry that the structure's symmetry forbids. Where it makes a site's atoms differ, the largest is given. An NQR line leaves out the hyperfine field of that order, which would split it.", "The remaining notes are on the crystal's structure and ground state.", "In our tests on five chlorides and bromides, the gap in r²SCAN with a U was up to 1.5 eV too narrow.", "r²SCAN+U+rVV10 can choose the wrong magnetic order, or give one to a crystal that really has none."], "structure": {"cell": {"a": 6.56, "b": 11.345, "c": 6.57, "beta": 108.96}, "sites": [["In", "2a", 0, 0, 0], ["Cr", "2a", 0, 0.6669, 0], ["Br", "4c", 0.2268, 0.8242, 0.2419], ["Br", "4c", 0.2345, 0.664, 0.7632], ["Br", "4c", 0.2379, 0.5129, 0.2396]], "relaxed_in": "r²SCAN+U+rVV10 (U = 1 eV on Cr)", "starting_structure": "a calculated one from the Open Quantum Materials Database"}, "values": {"sites": {"In": {"Vzz_1e21_V_per_m2": 1.25, "asymmetry": 0.42, "isotope": "115In", "quadrupole_coupling_size_MHz": 23.3, "highest_NQR_line_MHz": 3.82}, "Cr": {"Vzz_1e21_V_per_m2": -0.26, "asymmetry": 0.08, "isotope": "53Cr", "quadrupole_coupling_size_MHz": 0.941, "highest_NQR_line_MHz": 0.471}, "Br1": {"Vzz_1e21_V_per_m2": -28.6, "asymmetry": 0.35, "Vzz_axis": "at 90° to its shortest bond (to Cr)", "isotope": "79Br", "quadrupole_coupling_size_MHz": 213, "highest_NQR_line_MHz": 109}, "Br2": {"Vzz_1e21_V_per_m2": -28.7, "asymmetry": 0.38, "Vzz_axis": "at 90° to its shortest bond (to Cr)", "isotope": "79Br", "quadrupole_coupling_size_MHz": 214, "highest_NQR_line_MHz": 110}, "Br3": {"Vzz_1e21_V_per_m2": -28.4, "asymmetry": 0.37, "Vzz_axis": "at 90° to its shortest bond (to Cr)", "isotope": "79Br", "quadrupole_coupling_size_MHz": 212, "highest_NQR_line_MHz": 108}}}, "ground_state": {"method": "r²SCAN+U+rVV10", "program": "dft", "energy_above_hull_meV_per_atom": 7, "magnetic_order": "antiferromagnetic"}, "notes_on_the_results": {"notes": ["By Löwdin's projections, Br1's p orbital along the axis of Vzz holds 1.93 electrons, and the two across it 1.69 each on average; Br2's p orbital along the axis of Vzz holds 1.93 electrons, and the two across it 1.69 each on average; Br3's p orbital along the axis of Vzz holds 1.93 electrons, and the two across it 1.69 each on average. These counts move charge from anions to cations, so they compare only between sites with like neighbours, and to about 0.03 electron. In our tests such counts followed large changes of a gradient, but not always those of about 10%."]}, "run_times": {"this_property": ["r²SCAN+U+rVV10 single point with electric field gradients (16 atoms, 96 k-points, spin-polarised): 60 s on 16 vCPUs (Intel Xeon).", "r²SCAN+U+rVV10 single point (16 atoms, 96 k-points, spin-polarised): 58 s on 16 vCPUs (Intel Xeon).", "Together these used 31 vCPU-minutes."]}}